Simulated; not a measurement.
{"formula": "GdCd3", "space_group": "P6_3/mmc", "property": "magnetic ground state among collinear orders", "method": {"name": "r²SCAN", "program": "dft", "known_error": "On compounds whose moments are Gd's in our tests, it told rightly whether a magnet has a net moment or is an antiferromagnet in 74 of 88, and gave a net moment to 14 of the 68 antiferromagnets. Its competing phases and elements may have used one too. Put on one zero, their energies agreed within 0.13 meV per atom in nine of ten, but about one magnetic run in fifty ended in another state."}, "notes": ["The moments are spins alone, and a site's is that within a sphere whose radius is about 0.4 of its atom's shortest bond.", "r²SCAN can choose the wrong magnetic order in a metal."], "caution": "Some of these results are doubtful; see the notes after them.", "values": {"magnetic_order": "antiferromagnetic", "kind_of_order_is_decided_in_this_method": true, "net_moment_μB_per_formula_unit": 0.0, "site_moments_μB": {"Gd": [7.26, -7.26]}, "list_of_orders": [{"order": "the ground state's order (spins opposed in all of the Gd–Gd pairs at 4.57 Å and none at 6.65 Å)", "energy_meV_per_magnetic_atom": -27}, {"order": "spins opposed in half of the Gd–Gd pairs at 4.57 Å and none at 6.65 Å", "energy_meV_per_magnetic_atom": -23}, {"order": "spins opposed in half of the Gd–Gd pairs at 4.57 Å and 2/3 at 6.65 Å", "energy_meV_per_magnetic_atom": -11.7}, {"order": "spins opposed in 2/3 of the Gd–Gd pairs at 4.57 Å and 2/3 at 6.65 Å", "energy_meV_per_magnetic_atom": -4.0}, {"order": "parallel spins", "energy_meV_per_magnetic_atom": 0}]}, "structure": {"cell": {"a": 6.649, "c": 4.943}, "sites": [["Gd", "2c", "1/3", "2/3", 0.25], ["Cd", "6h", 0.8405, 0.681, 0.25]], "relaxed_in": "r²SCAN", "starting_structure": "a calculated one from the Materials Project"}, "ground_state": {"method": "r²SCAN", "program": "dft", "energy_above_hull_meV_per_atom": 0}, "notes_on_the_results": {"notes": ["By their coarse meshes of k-points, the list's energies can be several meV off.", "Spins are opposed in all of the Gd–Gd pairs at 4.57 Å and in none at 4.94 Å. The spins form alternating (001) layers, 2.5 Å apart.", "This is the lowest state found from six collinear starts. The list's distances and energies, per Gd, are from rougher runs with fewer k-points, on the structure relaxed from parallel spins. With the full k-points, and relaxed only where that promised a gain, this state lies 23 meV per Gd below parallel spins. Relaxing this order promised next to no gain, so its structure is the one to which the parallel start relaxed. The list leaves out further states, from +7.1 up."]}}